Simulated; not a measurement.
{"formula": "MnNb3Se6", "space_group": "P6_322", "property": "plasma frequency and Fermi velocity", "method": {"name": "r²SCAN", "program": "The DFT code and BoltzTraP2 26.3.1", "known_error": "In our tests on 28 metals, its plasma frequencies missed the measured ones by 13% in the median and were mostly too high, most of all in the magnets Fe and FeSn, at 1.7 and 2.6 times the measured."}, "notes": ["BoltzTraP2 interpolated the bands from 592 irreducible k-points. The sums over the Fermi surface are at 300 K, without spin–orbit coupling. The plasma frequency is Drude's, unscreened. All electrons are taken to have one mean free path λ, which isn't calculated. Correlations that make electrons heavier are left out.", "These are the figures of the magnetic order that is given, and can change much with that order.", "The remaining notes are on the crystal's structure and ground state.", "Without a U, r²SCAN can turn an insulating sulfide or selenide with moments into a metal, as r²SCAN did GaV₄S₈ in our tests, though most such metals had no gap in HSE06 either.", "r²SCAN can give a metal moments that are too large, or that the real one lacks, and can choose the wrong order."], "values": {"plasma_frequency_eV": 2.02, "rms_fermi_velocity_1e5_m_per_s": 3.02, "resistivity_times_mean_free_path_1e-16_ohm_m2": 37.4, "lowest_plasma_frequency_eV": 0.91, "highest_plasma_frequency_eV": 2.38, "resistivity_times_mean_free_path_along_best_axis_1e-16_ohm_m2": 26.6, "resistivity_times_mean_free_path_along_worst_axis_1e-16_ohm_m2": 196, "spin_polarisation_of_current_percent": 38}, "structure": {"cell": {"a": 6.076, "c": 13.158}, "sites": [["Mn", "2c", "1/3", "2/3", 0.25], ["Nb", "2a", 0, 0, 0], ["Nb", "4f", "1/3", "2/3", 0.0008], ["Se", "12i", 0.006, 0.3337, 0.8744]], "relaxed_in": "r²SCAN", "starting_structure": "a calculated one from the Materials Cloud three-dimensional crystals database, as copied in the data set Massive Atomic Diversity"}, "ground_state": {"method": "r²SCAN", "program": "dft", "energy_above_hull_meV_per_atom": 0, "magnetic_order": "ferromagnetic"}, "notes_on_the_results": {"notes": ["The plasma frequency is 2.38 eV in the ab plane and 0.91 along c, with a root mean square of 2.02.", "The resistivity times λ is 26.6 × 10⁻¹⁶ Ω m² in the ab plane and 196 along c, with a harmonic mean of 37.4.", "The mean plasma frequency is 1.68 eV for the majority spin and 1.12 eV for the minority spin, which add in squares. In these sums the two spins have 0.26 and 0.10 states per eV and atom, with root-mean-square velocities of 2.97 and 3.13 × 10⁵ m/s. With one relaxation time, the current's spin polarisation is 38%, in favour of the majority spin."]}, "run_times": {"this_property": ["r²SCAN single point with band energies, 8 runs (20 atoms, 240 k-points, spin-polarised): from 84 s (bands at 42 k-points) to 4.5 min (bands at 320 k-points) on 16 vCPUs (AMD EPYC), summing to 27 min.", "BoltzTraP2, band interpolation and Boltzmann transport, 4 runs (20 atoms, 12 bands): from 3 s (42 irreducible k-points) to 4 s (592 irreducible k-points) on 4 vCPUs (Intel Xeon), summing to 13 s.", "Together these used 7.2 vCPU-hours."]}}